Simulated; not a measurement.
{"formula": "Th2Ag", "space_group": "I4/mcm", "property": "electric field gradients and quadrupole couplings", "method": {"name": "r²SCAN", "program": "dft", "known_error": "In our tests on 74 crystals, 83 quadrupole couplings of various elements lay typically 10% from the measured ones, and within 25% four times in five, though small ones can be far off."}, "notes": ["The gradients are for atoms at rest. Vzz is the tensor's principal value of largest size. A coupling is the size of eQVzz/h, for the isotope's tabulated quadrupole moment Q (Stone, IAEA, INDC(NDS)-0833, 2021).", "Spin–orbit coupling is left out, which can move the gradients at and beside Th. In our tests it moved some heavy elements' by next to nothing, and Bi's in Bi₂Se₃ by over half.", "We haven't compared a gradient at Th with measurement, so the known error doesn't cover it."], "caution": "Some of these results are doubtful; see the notes after them.", "values": {"sites": {"Th": {"Vzz_1e21_V_per_m2": -37.5, "asymmetry": 0.0, "Vzz_axis": "at right angles to c", "isotope": "229Th", "quadrupole_coupling_size_MHz": 2824, "highest_NQR_line_MHz": 847}, "Ag": {"Vzz_1e21_V_per_m2": null}}}, "structure": {"cell": {"a": 7.612, "c": 5.803}, "sites": [["Th", "8h", 0.1546, 0.6546, 0], ["Ag", "4a", 0, 0, 0.25]], "relaxed_in": "r²SCAN", "starting_structure": "a measured one from the Crystallography Open Database"}, "ground_state": {"method": "r²SCAN", "program": "dft", "energy_above_hull_meV_per_atom": 16, "magnetic_order": "none"}, "notes_on_the_results": {"notes": ["In 10²¹ V/m², Vzz comes out as +0.03 (asymmetry 0.00) at Ag. That isn't given as a value, since it changes much with the k-points.", "Among the atoms of Th, Vzz lies along 2 different directions."]}, "run_times": {"this_property": ["r²SCAN single point with electric field gradients (6 atoms, 14×14×14 k-mesh): 11 s on 16 vCPUs (AMD EPYC).", "r²SCAN single point with electric field gradients (6 atoms, 11×11×11 k-mesh): 20 s on 4 vCPUs (AMD EPYC).", "Together these used 4.3 vCPU-minutes."]}}